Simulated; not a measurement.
{"title": "On bare α-Al₂O₃(0001), one Al atom takes 3 Cl and then 1 PEt₃", "sort": "ligand addition", "process": "A model of a step in thermal atomic layer etching. Materials and reagents are varied systematically, so this pair needn't be a known or workable etch.", "surface": "bare α-Al₂O₃(0001). The reacting atom is one of the top Al atoms, chosen for its low coordination. It starts with 3 O as neighbours.", "notation": "Each energy is that of its equation's right side less the left, so it's negative where energy is released. What isn't in square brackets is a gas. PEt₃ is triethylphosphine.", "series": [{"series": "On oxides, a metal atom takes 3 Cl and then 1 PEt₃", "what_changes": "the surface", "here": "bare α-Al₂O₃(0001)"}, {"series": "On bare α-Al₂O₃(0001), one Al atom takes 3 Cl and then 1 of a neutral base", "what_changes": "the ligand", "here": "PEt₃"}, {"series": "On bare α-Al₂O₃(0001), one Al atom takes 3 Cl and then one PEt₃ after another", "what_changes": "their number", "here": 1}], "method": {"slab": "The slab was cut from the bulk crystal, with 4 Al–O₃–Al layers, of which the lowest is held. Its back is bare and relaxed. For this record DFT relaxed all but the 35 held atoms of the slab's 140 (Al₅₆O₈₄), in a periodic cell of 12.58 by 12.58 Å at 120° (1.37 nm²) that is 27.5 Å high.", "dft": "Plane-wave PAW DFT in our DFT code, with a cutoff of 570 eV (around which the plane waves fade out), the Γ point alone, Gaussian smearing of 0.02 eV and a dipole correction. Each gas is one molecule in a box, at the same cutoff. Structures were converged on r²SCAN+rVV10's own forces, to 0.03 eV/Å unless a doubt says otherwise, by our optimiser, in which a learned potential only chooses the next point. Each energy is then a single point with a search for lower electronic states, magnetic ones included. The values in HSE06-D3(BJ), rev-vdW-DF2, RPBE and ωB97M-V are such single points on r²SCAN+rVV10's structures, and not those methods' own minima or saddles. RPBE has no dispersion term, so can put a state that dispersion binds, as it does a large adsorbed molecule, far too high.", "search": "Each changed surface was searched with the potential PET-MAD-S 1.6, learned from r²SCAN without spin, with D3(BJ) added, in 480 to 1008 relaxations from random starts, short hot dynamics, ligands placed anew, hops of anions and hops of protons. Only forms in which every ligand is whole and bonded to the reacting atom, and no other metal atom has moved by over 1.6 Å, were counted. Those counts include a deeper search, from new starts and with more moves of anions, for the surface with 3 Cl on its Al atom and 3 H on its O atoms, the surface with 3 Cl and 1 PEt₃ on its Al atom and 3 H on its O atoms and the surface without its Al atom and with 3 H in its place. Some of its starts had the Cl and OH where other ligands' searches had put them. The vacancy was also searched without the limit on moves, which gained 0.1 eV at most. Molecules' shapes and spins were searched with the learned potential OrbMol-v2. DFT relaxed the lowest one or few of each, and its own lowest is given. A lower form may exist.", "crystal": "The bulk crystal is Al₂O₃ in the space group R-3c, relaxed in r²SCAN+rVV10, with a 5×5×5 mesh of k-points."}, "known_errors": ["This sort of step hasn't been checked against measurements on surfaces.", "A search with twice the effort and another seed led DFT to a form of one of the changed surfaces over 0.1 eV lower in 11 of 46 repeated cases (by up to 1.33 eV). Those repeats were made without any deeper search. On halides, slabs with 1.5 to 2.1 times the atoms changed 12 cases' energies by 0.076 eV on average (2.1% of their mean size), and by at most 0.22. VASP, on the same structures and where it found the same total moments, changed 26 cases' energies by 0.035 eV on average (1.3% of their mean size), and by at most 0.18. A finer k-mesh changed 24 cases' energies by 0.007 eV on average (0.2% of their mean size), and by at most 0.08.", "With two or more ligands on the atom, one search alone can miss a far lower form. ", "Molecules and crystals passed our check of the changes between like cases, against measured or tabulated enthalpies, which include the vibrations that these energies lack. r²SCAN+rVV10's mean errors, with their shares of the enthalpies' mean size, were 0.17 eV (5%) for 19 sublimations of halides, 0.10 eV (9%) for 13 gaseous dimers and adducts, 0.31 eV (33%) for 9 gas reactions that each exchange two to four F for Cl (half of it from InF₃ alone) and 0.33 eV (35%) for 4 reactions that form gaseous acetylacetonates. In the first two groups its values mostly lie above the enthalpies. On r²SCAN+rVV10's structures the four shares were 4, 8, 50 and 52% in HSE06-D3(BJ); 11, 10, 39 and 46% in rev-vdW-DF2; 43, 42, 41 and 53% in RPBE; 4, 5, 35 and 24% in ωB97M-V.", "Energies are electronic ones, extrapolated to no smearing, with no zero-point, thermal or entropy terms and no spin–orbit coupling. They hold for this slab and coverage, and the slab's size wasn't varied for this case.", "These are differences between minima. No barrier was calculated, nor any decomposition of the ligands, and each gas is the one written molecule, though some would condense or form larger ones."], "values": [{"quantity": "energy to take up the last ligand", "definition": "[the surface with 3 Cl on its Al atom and 3 H on its O atoms] + PEt₃ → [the surface with 3 Cl and 1 PEt₃ on its Al atom and 3 H on its O atoms]", "eV": {"r²SCAN+rVV10": 0.95, "HSE06-D3(BJ)": 0.69, "rev-vdW-DF2": 0.98, "RPBE": 2.01, "ωB97M-V": 0.93}, "agreement": "The 4 methods with dispersion agree on the sign, and span 0.29 eV, or 31% of r²SCAN+rVV10's value. RPBE, without dispersion, has the same sign as r²SCAN+rVV10."}, {"quantity": "energy for the atom to leave with its ligands", "definition": "[the surface with 3 Cl and 1 PEt₃ on its Al atom and 3 H on its O atoms] → [the surface without its Al atom and with 3 H in its place] + AlCl₃(PEt₃)", "eV": {"r²SCAN+rVV10": 2.91, "HSE06-D3(BJ)": 3.29, "rev-vdW-DF2": 2.64, "RPBE": 0.82, "ωB97M-V": 3.0}, "agreement": "The 4 methods with dispersion agree on the sign, and span 0.65 eV, or 22% of r²SCAN+rVV10's value. RPBE, without dispersion, has the same sign as r²SCAN+rVV10."}, {"quantity": "energy of the whole removal from this site", "definition": "[the starting surface] + 3 HCl + PEt₃ → [the surface without its Al atom and with 3 H in its place] + AlCl₃(PEt₃)", "eV": {"r²SCAN+rVV10": -3.17, "HSE06-D3(BJ)": -3.06, "rev-vdW-DF2": -2.83, "RPBE": -2.5, "ωB97M-V": -2.93}, "agreement": "The 4 methods with dispersion agree on the sign, and span 0.34 eV, or 11% of r²SCAN+rVV10's value. RPBE, without dispersion, has the same sign as r²SCAN+rVV10."}, {"quantity": "energy of the whole removal from the bulk crystal", "definition": "[one Al atom's share of the bulk crystal] + 3 HCl + PEt₃ → AlCl₃(PEt₃) + 1.5 H₂O", "eV": {"r²SCAN+rVV10": -0.24, "HSE06-D3(BJ)": -0.29, "rev-vdW-DF2": -0.26, "RPBE": -0.79, "ωB97M-V": -0.09}, "agreement": "The 4 methods with dispersion agree on the sign, and span 0.20 eV, or 83% of r²SCAN+rVV10's value. RPBE, without dispersion, has the same sign as r²SCAN+rVV10."}], "notes": ["With 3 Cl, the Al atom has moved 5.6 Å from its site.", "In the search for the surface with 3 Cl and 1 PEt₃ on its Al atom and 3 H on its O atoms, the learned potential met a form 3.05 eV below its own lowest, in which a ligand was no longer bonded to the reacting atom, and which DFT didn't calculate (DFT met a form 0.67 eV lower in which a ligand was no longer bonded to the reacting atom). That form was passed over, so the state may be metastable.", "With 3 Cl and 1 PEt₃, the Al atom has moved 4.7 Å from its site, and is already partly removed.", "With 3 Cl and 1 PEt₃, a ligand is mainly bonded to a neighbouring Al atom.", "In r²SCAN+rVV10 the last PEt₃'s uptake costs energy. Only forms that hold it on this Al atom were counted, so that state may be a forced one, whose energy includes the cost of opening the site, or a lower form was missed. The bonds that tie the atom to the surface fall from 3 to 1."], "states": {"about": "All of these are r²SCAN+rVV10's, unless a key names another method. An atom's number is its place in the cell, and a bonded neighbour is any atom within about 1.3 times the sum of the covalent radii. A slab's gap and edges are those of the whole thin slab at its k-points, surface states and underside included, so they aren't the material's own. Where a molecule has no bound empty level, its LUMO is a state of its box. The dipole is the whole cell's, and is positive where its positive end is on top. Numbers differ from state to state. Positions are those of the reacting atom, its ligands and their bonded neighbours, or of the atoms around a vacancy, with the vacuum along +z.", "each": [{"state": "the starting surface", "formula": "Al₅₆O₈₄", "bonded_neighbours_Å": {"Al139": "O130 1.69, O126 1.69, O118 1.69"}, "bonds_that_tie_it_to_the_surface_Å": {"Al139": [1.69, 1.69, 1.69]}, "bader_charges_e": {"Al139": 2.55}, "gap_eV": {"r²SCAN+rVV10": 5.37, "HSE06-D3(BJ)": 6.18}, "band_edges_from_the_vacuum_eV": {"r²SCAN+rVV10": {"highest_filled": -6.65, "lowest_empty": -1.28}, "HSE06-D3(BJ)": {"highest_filled": -7.37, "lowest_empty": -1.19}}, "dipole_e_Å": 0.01}, {"state": "the surface with 3 Cl on its Al atom and 3 H on its O atoms", "formula": "Al₅₆H₃O₈₄Cl₃", "other_starts_relaxed_by_dft_lie_higher_by_eV": [0.71, 1.08], "bonded_neighbours_Å": {"Al139": "O129 1.87, O115 1.88, O122 1.88, Cl144 2.38, Cl143 2.39, Cl146 2.40", "H141": "O130 0.97", "H142": "O118 0.96", "H145": "O126 0.96"}, "bonds_that_tie_it_to_the_surface_Å": {"Al139": [1.87, 1.88, 1.88]}, "ligands'_bonds_to_metal_atoms_Å": ["Cl: Cl143–Al138 2.25, Cl143–Al139 2.39", "Cl: Cl144–Al136 2.25, Cl144–Al139 2.38", "Cl: Cl146–Al135 2.25, Cl146–Al139 2.40"], "rise_from_its_starting_place_Å": 1.1, "bader_charges_e": {"Al139": 2.55, "Cl143": -0.84, "Cl144": -0.84, "Cl146": -0.84, "sum over the ligands": -2.52}, "gap_eV": {"r²SCAN+rVV10": 5.41, "HSE06-D3(BJ)": 6.24}, "dipole_e_Å": -0.27}, {"state": "the surface with 3 Cl and 1 PEt₃ on its Al atom and 3 H on its O atoms", "formula": "Al₅₆PC₆H₁₈O₈₄Cl₃", "other_starts_relaxed_by_dft_lie_higher_by_eV": [0.22, 0.22, 0.31, 0.77, 0.82, 0.88], "bonded_neighbours_Å": {"Al139": "O123 1.78, Cl142 2.16, Cl144 2.37, Cl143 2.74, P146 2.42", "H141": "O118 0.96", "H145": "O130 0.96", "H168": "O126 0.97"}, "bonds_that_tie_it_to_the_surface_Å": {"Al139": [1.78]}, "ligands'_bonds_to_metal_atoms_Å": ["Cl: Cl142–Al139 2.16", "Cl: Cl143–Al136 2.19, Cl143–Al139 2.74", "Cl: Cl144–Al137 2.23, Cl144–Al139 2.37", "PEt₃: P146–Al139 2.42"], "rise_from_its_starting_place_Å": 2.09, "bader_charges_e": {"Al139": 2.44, "Cl142": -0.82, "Cl143": -0.84, "Cl144": -0.85, "P146": 1.35, "sum over the ligands": -2.42}, "gap_eV": {"r²SCAN+rVV10": 5.3, "HSE06-D3(BJ)": 6.15}, "band_edges_from_the_vacuum_eV": {"r²SCAN+rVV10": {"highest_filled": -6.27, "lowest_empty": -0.97}, "HSE06-D3(BJ)": {"highest_filled": -7.05, "lowest_empty": -0.9}}, "dipole_e_Å": 0.21}, {"state": "PEt₃", "formula": "PC₆H₁₅", "other_starts_relaxed_by_dft_lie_higher_by_eV": [0.1], "bader_charges_e": {"P1": 1.51}}, {"state": "the surface without its Al atom and with 3 H in its place", "formula": "Al₅₅H₃O₈₄", "bonded_neighbours_Å": {"H140": "O130 0.96", "H141": "O126 0.97", "H142": "O118 0.96", "O126": "H141 0.97, Al112 1.79, Al105 1.86"}, "gap_eV": {"r²SCAN+rVV10": 5.38, "HSE06-D3(BJ)": 6.21}, "dipole_e_Å": 0.02}, {"state": "AlCl₃(PEt₃)", "formula": "AlPC₆H₁₅Cl₃", "other_starts_relaxed_by_dft_lie_higher_by_eV": [0.07], "bonded_neighbours_Å": {"Al1": "Cl4 2.12, Cl2 2.12, Cl3 2.12, P5 2.41"}, "bader_charges_e": {"Al1": 2.44, "Cl2": -0.84, "Cl3": -0.84, "Cl4": -0.84, "P5": 1.44}, "homo_lumo_gap_eV": {"r²SCAN+rVV10": 6.36, "HSE06-D3(BJ)": 6.73}}, {"state": "HCl", "formula": "HCl", "bonded_neighbours_Å": {"H1": "Cl2 1.28"}, "bader_charges_e": {"H1": 0.29, "Cl2": -0.29}}, {"state": "H₂O", "formula": "H₂O", "bonded_neighbours_Å": {"H1": "O2 0.96"}, "bader_charges_e": {"H1": 0.57, "O2": -1.14}}]}, "run_times": ["r²SCAN+rVV10 relaxation in our DFT code, with the learned potential PET-MAD choosing the steps, 15 runs (140 to 168 atoms): 36 to 243 s each on 16 vCPUs (AMD EPYC, AMD EPYC 9755, Intel Xeon, Intel Xeon 6975P-C).", "r²SCAN+rVV10 single point in our DFT code, with a search for lower electronic states, 15 runs (140 to 168 atoms): 47 to 256 s each on 16 vCPUs (AMD EPYC, AMD EPYC 9755, Intel Xeon, Intel Xeon 6975P-C).", "search for low forms with the learned potential PET-MAD and D3(BJ), 23 runs (142 to 170 atoms): 1,371 to 8,160 s each on 16 vCPUs (AMD EPYC, Intel Xeon).", "search for low forms with the learned potential PET-MAD and D3(BJ) (140 atoms): 2,277 s on 32 vCPUs (Intel Xeon).", "rev-vdW-DF2 single point in our DFT code, with a search for lower electronic states, 5 runs (140 to 168 atoms): 32 to 62 s each on 16 vCPUs (AMD EPYC, Intel Xeon).", "RPBE single point in our DFT code, with a search for lower electronic states, 5 runs (140 to 168 atoms): 20 to 76 s each on 16 vCPUs (AMD EPYC, Intel Xeon).", "HSE06-D3(BJ) single point in our DFT code, with a search for lower electronic states, 3 runs (140 to 142 atoms): 14 to 16 s each on one H200.", "ωB97M-V single point in our DFT code, with a search for lower electronic states, 2 runs (140 to 142 atoms): 20 to 26 s each on one H200.", "HSE06-D3(BJ) single point in our DFT code, with a search for lower electronic states (146 atoms): 258 s on 16 vCPUs (AMD EPYC).", "ωB97M-V single point in our DFT code, with a search for lower electronic states (146 atoms): 1,210 s on 16 vCPUs (Intel Xeon).", "HSE06-D3(BJ) single point in our DFT code, with a search for lower electronic states (168 atoms): 24 s on one H100.", "ωB97M-V single point in our DFT code, with a search for lower electronic states, 2 runs (142 to 168 atoms): 30 to 31 s each on one H100.", "search for a molecule's low forms with the learned potential OrbMol-v2, 4 runs (2 to 26 atoms): 8 to 76 s each on 8 vCPUs (AMD EPYC, Intel Xeon).", "r²SCAN+rVV10 relaxation of a molecule in our DFT code, with the learned potential OrbMol-v2 choosing the steps, 6 runs (2 to 26 atoms): 13 to 136 s each on 16 vCPUs (AMD EPYC, Intel Xeon).", "r²SCAN+rVV10 single point of a molecule in our DFT code, with a search for lower electronic states, 4 runs (2 to 22 atoms): 32 to 63 s each on 8 vCPUs (AMD EPYC).", "rev-vdW-DF2 single point of a molecule in our DFT code, with a search for lower electronic states, 3 runs (2 to 22 atoms): 18 to 40 s each on 8 vCPUs (AMD EPYC).", "RPBE single point of a molecule in our DFT code, with a search for lower electronic states, 3 runs (2 to 22 atoms): 9 to 18 s each on 8 vCPUs (AMD EPYC).", "HSE06-D3(BJ) single point of a molecule in our DFT code, with a search for lower electronic states (22 atoms): 15 s on one H200.", "ωB97M-V single point of a molecule in our DFT code, with a search for lower electronic states (22 atoms): 21 s on one H200.", "r²SCAN+rVV10 single point of a molecule in our DFT code, with a search for lower electronic states, 2 runs (26 atoms): 83 to 84 s each on 16 vCPUs (AMD EPYC 9755, Intel Xeon 6975P-C).", "rev-vdW-DF2 single point of a molecule in our DFT code, with a search for lower electronic states (26 atoms): 43 s on 16 vCPUs (Intel Xeon).", "RPBE single point of a molecule in our DFT code, with a search for lower electronic states (26 atoms): 27 s on 16 vCPUs (Intel Xeon).", "HSE06-D3(BJ) single point of a molecule in our DFT code, with a search for lower electronic states (26 atoms): 14 s on one H100.", "ωB97M-V single point of a molecule in our DFT code, with a search for lower electronic states (26 atoms): 32 s on one H100.", "HSE06-D3(BJ) single point of a molecule in our DFT code, with a search for lower electronic states, 2 runs (2 to 3 atoms): 17 to 20 s each on 8 vCPUs (AMD EPYC).", "ωB97M-V single point of a molecule in our DFT code, with a search for lower electronic states, 2 runs (2 to 3 atoms): 60 to 66 s each on 8 vCPUs (AMD EPYC).", "r²SCAN+rVV10 single point of the bulk crystal in our DFT code, with a search for lower electronic states (10 atoms): 4 s on 16 vCPUs (AMD EPYC).", "rev-vdW-DF2 single point of the bulk crystal in our DFT code, with a search for lower electronic states (10 atoms): 5 s on 16 vCPUs (AMD EPYC).", "RPBE single point of the bulk crystal in our DFT code, with a search for lower electronic states (10 atoms): 4 s on 16 vCPUs (AMD EPYC).", "HSE06-D3(BJ) single point of the bulk crystal in our DFT code, with a search for lower electronic states (10 atoms): 13 s on one H200.", "ωB97M-V single point of the bulk crystal in our DFT code, with a search for lower electronic states (10 atoms): 15 s on one H200."]}